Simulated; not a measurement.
{"formula": "FeV3O8", "space_group": "Cm", "property": "magnetic ground state among collinear orders", "method": {"name": "r²SCAN+U (U = 2.5 eV on Fe and 1 eV on V)", "program": "dft", "known_error": "On oxides and halides with a U in our tests, it told rightly whether a magnet has a net moment or is an antiferromagnet in 158 of 184, missed measured ordered moments by 0.3 μB on average, and gave an order to 10 of 11 that really have none. Its competing phases and elements may have used one too. Put on one zero, their energies agreed within 0.13 meV per atom in nine of ten, but about one magnetic run in fifty ended in another state."}, "notes": ["The moments are spins alone, and a site's is that within a sphere whose radius is about 0.4 of its atom's shortest bond.", "A label such as V1 counts that element's sites, in the structure's order.", "In our tests on oxides, the gap in r²SCAN with a U missed measured ones by 0.5 eV on average, and was about as often too wide as too narrow."], "caution": "Some of these results are doubtful; see the notes after them.", "values": {"magnetic_order": "antiferromagnetic", "kind_of_order_is_decided_in_this_method": true, "net_moment_μB_per_formula_unit": 0.0, "site_moments_μB": {"Fe": [3.88, -3.88], "V1": [0.14, -0.14], "V2": [0.69, -0.69], "V3": [0.71, -0.71], "O3": [0.05, -0.05], "O4": [0.11, -0.11], "O7": [0.13, -0.13], "O8": [0.06, -0.06]}, "list_of_orders": [{"order": "spins opposed in half of the V1–V3 pairs at 3.03 Å, half of the Fe–V2 pairs at 3.04 Å, none of the V2–V3 pairs at 3.59 Å, none of the Fe–V2 pairs at 3.59 Å, all of the Fe–Fe pairs at 3.74 Å, all of the V2–V2 pairs at 3.74 Å and all of the V3–V3 pairs at 3.74 Å", "energy_meV_per_magnetic_atom": -29}, {"order": "spins opposed in half of the Fe–V2 pairs at 3.04 Å, all of the V2–V3 pairs at 3.59 Å, none of the Fe–V2 pairs at 3.59 Å, all of the Fe–Fe pairs at 3.74 Å, all of the V2–V2 pairs at 3.74 Å and all of the V3–V3 pairs at 3.74 Å", "energy_meV_per_magnetic_atom": -17.2}, {"order": "spins opposed in half of the Fe–V2 pairs at 3.04 Å, none of the V2–V3 pairs at 3.59 Å, all of the Fe–V2 pairs at 3.59 Å, all of the Fe–Fe pairs at 3.74 Å, all of the V2–V2 pairs at 3.74 Å and all of the V3–V3 pairs at 3.74 Å", "energy_meV_per_magnetic_atom": -16.8}, {"order": "Fe opposed to V (spins opposed in none of the V1–V3 pairs at 3.03 Å, all of the Fe–V2 pairs at 3.04 Å, none of the V2–V3 pairs at 3.59 Å, all of the Fe–V2 pairs at 3.59 Å, none of the Fe–Fe pairs at 3.74 Å, none of the V2–V2 pairs at 3.74 Å and none of the V3–V3 pairs at 3.74 Å)", "energy_meV_per_magnetic_atom": -0.4}, {"order": "parallel spins", "energy_meV_per_magnetic_atom": 0}]}, "structure": {"cell": {"a": 11.943, "b": 3.742, "c": 6.453, "beta": 106.49}, "sites": [["Fe", "2a", 0, 0, 0], ["V", "2a", 0.1088, 0, 0.5807], ["V", "2a", 0.303, 0, 0.0138], ["V", "2a", 0.4109, 0, 0.5895], ["O", "2a", 0.0773, 0, 0.3173], ["O", "2a", 0.1552, 0, 0.9489], ["O", "2a", 0.2607, 0, 0.6668], ["O", "2a", 0.3491, 0, 0.3227], ["O", "2a", 0.4611, 0, 0.9414], ["O", "2a", 0.5773, 0, 0.6117], ["O", "2a", 0.8397, 0, 0.0186], ["O", "2a", 0.9522, 0, 0.6481]], "relaxed_in": "r²SCAN+U (U = 2.5 eV on Fe and 1 eV on V)", "starting_structure": "a calculated one from the Alexandria database"}, "ground_state": {"method": "r²SCAN+U", "program": "dft", "energy_above_hull_meV_per_atom": 25}, "notes_on_the_results": {"notes": ["By their coarse meshes of k-points, the list's energies can be several meV off.", "Another structure of this formula, one from Alexandria in space group P-1, lies 6 meV per atom below the crystal.", "Spins are opposed in half of the Fe–V2 pairs at 3.03 Å and in half of the Fe–V3 pairs at 3.17 Å. The spins form (1 1 −1) layers 1.2 to 2.0 Å apart, two up and two down. The pairs that O bridges at over 140° are V–O–V at 3.57 Å (171°) and 3.74 Å (148 to 154°), 2/3 opposed; Fe–O–V at 3.59 Å (157°), all parallel; and Fe–O–Fe at 3.74 Å (150°), all opposed.", "This is the lowest state found from 17 collinear starts. The list's distances and energies, per magnetic atom, are from rougher runs with fewer k-points, on the structure relaxed from parallel spins. The order that ends lowest has half of Fe–V2 at 3.04 Å, none of V2–V3 at 3.59 Å, none of Fe–V2 at 3.59 Å, all of Fe–Fe at 3.74 Å, all of V2–V2 at 3.74 Å and all of V3–V3 at 3.74 Å opposed. With the two compared states relaxed and with the full k-points, this state lies 48 meV per magnetic atom below parallel spins. The list leaves out further states, from −10.2 up. The atoms that count as magnetic here are all of the Fe and 2/3 of the V.", "In its magnetic order, a distortion shifts atoms by up to 0.01 Å, which is averaged out in the structure that is given. Before that averaging, V2 has 6 O (1 at 1.69 and 5 at 1.90 to 2.15 Å).", "The electrons with a U may settle in several states, and this is the lowest that a search found in this cell."]}}